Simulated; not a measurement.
{"formula": "EuNi5As3", "space_group": "Cmcm", "property": "surface energy and work function", "of": {"face": "(0 1 0)", "termination": "half a plane of Ni, with 2 Ni at 0.59 Å and 3 As at 1.44 Å beneath it as cut"}, "method": {"name": "r²SCAN on a slab", "program": "dft", "known_error": "In our r²SCAN tests on four faces of Fe and Ni, work functions were 0.25 to 1.0 eV too low, and Fe's mean surface energy matched measurement; other magnets' are untested."}, "notes": ["The slab was started in the crystal's magnetic order, and no other was tried at the face.", "The surface stress is rough: in our test on one face of a metal, it went from 0.8 to 1.9 N/m with the mesh and the thickness.", "The moments are sizes, for each element's outermost atoms, however deep those lie. Each is within a sphere whose radius is about 0.4 of its atom's shortest bond, so a change in that bond at the face changes the value by that alone.", "The cut leaves half of one plane on each side, and a face that ends in a whole plane can have very different values.", "The slab is bare and stoichiometric. A learned potential (PET-OMat) chose its cut and starting positions, from which r²SCAN relaxed it. A reconstruction may have been missed, and no other thickness was tried.", "The remaining notes are on the crystal's structure and ground state.", "r²SCAN puts Eu's filled 4f levels too high, which narrows the gap of a compound of divalent Eu or closes it, and its volume can be 5% too small.", "r²SCAN can choose the wrong magnetic order in a metal."], "caution": "The crystal's structure or ground state is in some doubt; see the notes after the results.", "structure": {"cell": {"a": 3.712, "b": 12.093, "c": 11.755}, "sites": [["Eu", "4c", 0, 0.1638, 0.25], ["Ni", "4a", 0, 0, 0], ["Ni", "8f", 0, 0.1933, 0.5668], ["Ni", "8f", 0, 0.4513, 0.1444], ["As", "4c", 0, 0.8853, 0.25], ["As", "8f", 0, 0.3789, 0.543]], "relaxed_in": "r²SCAN", "starting_structure": "a calculated one from the Materials Project", "slab": {"atoms": 36, "thickness_A": 12.1, "surface_cell": {"a": 3.71, "b": 11.75, "gamma": 90.0}}}, "values": {"surface_energy_J_per_m2": 1.28, "work_function_eV": 4.34, "tensile_surface_stress_averaged_over_directions_N_per_m": -0.2, "outer_atoms_move_out_from_slab_middle_A": {"Ni": -0.31}, "moment_within_spheres_of_topmost_atoms_μB": {"Eu": 6.76}, "their_moment_within_spheres_in_the_crystal_μB": {"Eu": 6.76}}, "ground_state": {"method": "r²SCAN", "program": "dft", "energy_above_hull_meV_per_atom": 0, "magnetic_order": "antiferromagnetic", "kind_of_order_is_decided_in_this_method": false}, "notes_on_the_results": {"notes": ["The cut breaks 18.3 Eu–Ni (3.40 Å), 18.3 Ni–As (2.37 to 2.42 Å), 13.8 Ni–Ni (2.47 to 2.58 Å) and 4.6 Eu–As (3.37 Å) bonds per nm², for the two new faces together.", "Another cut of this face gives 1.26 J/m².", "The remaining notes are on the crystal's structure and ground state.", "The magnetic order is undecided, since the lowest states are too close to rank with confidence."]}, "run_times": {"this_property": ["The learned potential PET-OMat, first guess at the structure, which DFT may not use (36 atoms): 10 s on 4 vCPUs (AMD EPYC).", "The learned potential PET-OMat, screening and relaxations of candidate slabs, 3 runs (at most 96 atoms): from 53 s (1 face) to 3.5 min (4 faces) on 16 vCPUs (AMD EPYC), summing to 5.3 min.", "r²SCAN relaxation in a fixed cell, 6 runs (spin-polarised, cell with vacuum): from 2.3 min (36 atoms, 30 k-points, 4 steps) to 15 min (72 atoms, 20 k-points, 5 steps) on 16 vCPUs (Intel Xeon), summing to 42 min.", "r²SCAN single point, 9 runs (spin-polarised): from 3.4 min (36 atoms, 75 k-points, cell with vacuum) to 22 min (72 atoms, 45 k-points, cell with vacuum) on 16 vCPUs (Intel Xeon), summing to 70 min.", "Together these used 31 vCPU-hours.", "These runs were for 6 cuts of its faces together."]}}